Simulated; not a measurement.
{"formula": "RaMn(AsO4)2", "space_group": "C2/m", "property": "electric field gradients and quadrupole couplings", "method": {"name": "r²SCAN+U (U = 1.7 eV on Mn)", "program": "dft", "known_error": "In our tests on 74 crystals, none a known magnet or with a U, 83 quadrupole couplings lay typically 10% from the measured ones, but small ones can be far off, and in four salts with nearly degenerate d orbitals Fe's Mössbauer splittings were mostly 1.6 to 3 times too large."}, "notes": ["The gradients are for atoms at rest. Vzz is the tensor's principal value of largest size. A coupling is the size of eQVzz/h, for the isotope's tabulated quadrupole moment Q (Stone, IAEA, INDC(NDS)-0833, 2021). A site's number counts its element's sites in the structure's order.", "We haven't compared a gradient at Ra with measurement, so the known error doesn't cover it.", "The gradients are those of the magnetic state, whose order, uneven filling of the orbitals or slight distortion can give a site a gradient or an asymmetry that the structure's symmetry forbids. Where it makes a site's atoms differ, the largest is given. An NQR line leaves out the hyperfine field of that order, which would split it.", "The values leave out spin–orbit coupling.", "The remaining notes are on the crystal's structure and ground state.", "Nearly all the compounds of Ra from which the hull is built are copies of like elements' compounds, so a missing competing phase is likelier than usual.", "In our tests on oxides, the gap in r²SCAN with a U missed measured ones by 0.5 eV on average, and was about as often too wide as too narrow.", "r²SCAN+U can choose the wrong magnetic order, or give one to a crystal that really has none."], "structure": {"cell": {"a": 8.174, "b": 5.351, "c": 7.953, "beta": 95.27}, "sites": [["Ra", "2a", 0, 0, 0], ["Mn", "2c", 0, 0, 0.5], ["As", "4i", 0.3722, 0, 0.6869], ["O", "4i", 0.229, 0, 0.5215], ["O", "4i", 0.318, 0, 0.8835], ["O", "8j", 0.003, 0.2447, 0.3264]], "relaxed_in": "r²SCAN+U (U = 1.7 eV on Mn)", "starting_structure": "a guess, made by putting other elements into another crystal's structure, with its cell estimated from like compounds, by learned potentials and a fit to DFT's volumes"}, "values": {"sites": {"Ra": {"Vzz_1e21_V_per_m2": -29.8, "asymmetry": 0.34}, "Mn": {"Vzz_1e21_V_per_m2": -2.08, "asymmetry": 0.47, "isotope": "55Mn", "quadrupole_coupling_size_MHz": 16.6, "highest_NQR_line_MHz": 4.79}, "As": {"Vzz_1e21_V_per_m2": -5.97, "asymmetry": 0.15, "Vzz_axis": "along c (towards a neighbouring O)", "isotope": "75As", "quadrupole_coupling_size_MHz": 44.9, "highest_NQR_line_MHz": 22.5}, "O1": {"Vzz_1e21_V_per_m2": 14.5, "asymmetry": 0.59, "isotope": "17O", "quadrupole_coupling_size_MHz": 9.01, "highest_NQR_line_MHz": 2.55}, "O2": {"Vzz_1e21_V_per_m2": 13.5, "asymmetry": 0.0, "isotope": "17O", "quadrupole_coupling_size_MHz": 8.38, "highest_NQR_line_MHz": 2.51}, "O3": {"Vzz_1e21_V_per_m2": 12.9, "asymmetry": 0.59, "isotope": "17O", "quadrupole_coupling_size_MHz": 7.97, "highest_NQR_line_MHz": 2.26}}}, "ground_state": {"method": "r²SCAN+U", "program": "dft", "energy_above_hull_meV_per_atom": 0, "magnetic_order": "antiferromagnetic"}, "notes_on_the_results": {"notes": ["By Löwdin's projections, As's p orbital along the axis of Vzz holds 0.65 electrons, and the two across it 0.66 each on average. These counts move charge from anions to cations, so they compare only between sites with like neighbours, and to about 0.03 electron. In our tests an imbalance of under 0.2 electron followed the gradient poorly."]}, "run_times": {"this_property": ["r²SCAN+U single point with electric field gradients (24 atoms, 120 k-points, spin-polarised): 47 s on 16 vCPUs (AMD EPYC).", "r²SCAN+U single point (24 atoms, 120 k-points, spin-polarised): 2.5 min on 16 vCPUs (Intel Xeon).", "Together these used 53 vCPU-minutes."]}}